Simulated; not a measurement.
{"formula": "C6H8Cl4N4Pd", "space_group": "P2_1/c", "property": "spin–orbit splittings at the band edges", "method": {"name": "r²SCAN with spin–orbit coupling", "program": "dft", "known_error": "In our tests on 11 semiconductors with no atom heavier than tellurium, r²SCAN's split-off energies were typically 5% under the measured ones (in Carrier and Wei, arXiv:cond-mat/0403409), while its gaps are usually too narrow, and its spin splittings have had only one test against measurement (Sakano et al., arXiv:1205.3005)."}, "notes": ["The bands, and so the gap, were made self-consistent with spin–orbit coupling, with no atom moved.", "The crystal has an inversion, which with time reversal keeps every level twofold, so no band's spins are split.", "Coordinates of k are in the reciprocal axes of the conventional cell."], "caution": "The crystal's structure or ground state is in some doubt; see the notes after the results.", "structure": {"cell": {"a": 4.649, "b": 10.574, "c": 11.854, "beta": 110.95}, "sites": [["Pd", "2a", 0, 0, 0], ["C", "4e", 0.1522, 0.1075, 0.4227], ["C", "4e", 0.1969, 0.5925, 0.8729], ["C", "4e", 0.3507, 0.0036, 0.4525], ["N", "4e", 0.0741, 0.0468, 0.6985], ["N", "4e", 0.101, 0.573, 0.168], ["H", "4e", 0.1747, 0.2011, 0.4612], ["H", "4e", 0.2539, 0.0884, 0.7679], ["H", "4e", 0.2622, 0.6891, 0.8651], ["H", "4e", 0.2983, 0.6218, 0.2162], ["Cl", "4e", 0.2597, 0.1487, 0.1442], ["Cl", "4e", 0.3498, 0.6559, 0.5999]], "relaxed_in": "r²SCAN+rVV10", "starting_structure": "a measured one from the Crystallography Open Database"}, "values": {"r²SCAN_gap_without_the_coupling_eV": 1.73, "r²SCAN_gap_with_the_coupling_eV": 1.66, "valence_top_at": "near k = (0.5, 0, −0.17)", "conduction_bottom_at": "Γ", "valence_spin_splitting_meV": 0, "valence_spin_splitting_coefficient_α_eV_Å": 0, "conduction_spin_splitting_meV": 0, "conduction_spin_splitting_coefficient_α_eV_Å": 0}, "ground_state": {"method": "r²SCAN+rVV10", "program": "dft", "energy_above_hull_meV_per_atom": 209, "magnetic_order": "none"}, "notes_on_the_results": {"notes": ["Without the coupling, neither edge is a threefold level that lies clear of the other bands, so no split-off energy is given.", "The remaining notes are on the crystal's structure and ground state.", "In our tests on crystals of molecules, so narrow a gap in r²SCAN+rVV10 was typically 25 to 40% narrower than HSE06's."]}, "run_times": {"this_property": ["r²SCAN single point, 2 runs (46 atoms): 4 s (20 k-points) and 12 s (72 k-points) on 16 vCPUs.", "r²SCAN single point with band energies, 2 runs (46 atoms, 20 k-points): 13 s (bands at 31 k-points) and 28 s (bands at 75 k-points) on 16 vCPUs (Intel Xeon).", "r²SCAN+SOC single point with band energies (46 atoms, 20 k-points, with a search for the band edges over many further k-points): 26 s on 16 vCPUs (Intel Xeon).", "Together these used 22 vCPU-minutes."]}}